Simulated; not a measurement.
{"formula": "ScMg2Pd2", "space_group": "C2/m", "property": "plasma frequency and Fermi velocity", "method": {"name": "r²SCAN", "program": "The DFT code and BoltzTraP2 26.3.1", "known_error": "In our tests on 28 metals, its plasma frequencies missed the measured ones by 13% in the median and were mostly too high, most of all in the magnets Fe and FeSn, at 1.7 and 2.6 times the measured."}, "notes": ["BoltzTraP2 interpolated the bands from 664 irreducible k-points. The sums over the Fermi surface are at 300 K, without spin–orbit coupling. The plasma frequency is Drude's, unscreened. All electrons are taken to have one mean free path λ, which isn't calculated. Correlations that make electrons heavier are left out."], "structure": {"cell": {"a": 8.395, "b": 4.278, "c": 5.934, "beta": 124.52}, "sites": [["Sc", "2a", 0, 0, 0], ["Mg", "4i", 0.2033, 0, 0.6362], ["Pd", "4i", 0.4093, 0, 0.2074]], "relaxed_in": "r²SCAN", "starting_structure": "a calculated one from the Alexandria database"}, "values": {"plasma_frequency_eV": 4.64, "rms_fermi_velocity_1e5_m_per_s": 6.38, "resistivity_times_mean_free_path_1e-16_ohm_m2": 15.6, "lowest_plasma_frequency_eV": 3.7, "highest_plasma_frequency_eV": 5.2, "resistivity_times_mean_free_path_along_best_axis_1e-16_ohm_m2": 13.1, "resistivity_times_mean_free_path_along_worst_axis_1e-16_ohm_m2": 23.0}, "ground_state": {"method": "r²SCAN", "program": "dft", "energy_above_hull_meV_per_atom": 62, "magnetic_order": "none"}, "notes_on_the_results": {"notes": ["The plasma frequency is 5.20 eV at 10° from c, 4.88 along b and 3.70 at 10° from the normal to the bc plane, with a root mean square of 4.64. On their own k-mesh, these sums have 0.36 states per eV and atom at the Fermi level.", "The resistivity times λ is 13.1 × 10⁻¹⁶ Ω m² at 9° from c, 13.9 along b and 23.0 at 9° from the normal to the bc plane, with a harmonic mean of 15.6."]}, "run_times": {"this_property": ["r²SCAN single point with band energies, 2 runs (5 atoms, 525 k-points): 12 s (bands at 239 k-points) and 28 s (bands at 320 k-points) on 4 vCPUs.", "r²SCAN single point with band energies (5 atoms, 525 k-points, bands at 664 k-points): 6 s on 16 vCPUs (AMD EPYC).", "BoltzTraP2, band interpolation and Boltzmann transport, 2 runs (5 atoms, 3 bands): 8 s (239 irreducible k-points) and 8 s (664 irreducible k-points) on 4 vCPUs (AMD EPYC).", "Together these used 5.3 vCPU-minutes."]}}